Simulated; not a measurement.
{"defect": "interstitial O", "stack": "monoclinic HfO₂(010) between Mo(110) electrodes with 5.6 more O per nm²", "series": ["Interstitial O, in a stack of monoclinic HfO₂(010) between Mo(110) electrodes with 5.6 more O per nm², by its depth", "Interstitials in the middle of the oxide, in a stack of monoclinic HfO₂(010) between Mo(110) electrodes with 5.6 more O per nm², by the element", "Interstitial O in the middle of the oxide, for monoclinic HfO₂ between electrodes, by the electrode"], "model": "The clean cell has 255 atoms and an area of 107 Å², with sides of 10.6 and 10.2 Å. It repeats the electrode and the oxide with no vacuum, so it's a shorted capacitor with two interfaces, whose outer planes of metal are 21.5 Å apart. The electrode is 5 atomic planes of bcc Mo(110). It's strained by +2.5% and −1.0% in the plane, to fit the oxide, which has r²SCAN's lattice. The oxide has 6 O atoms beyond its formula for each interface. From interface 1 to 2, its planes of 8 cations have 14, 16, 16, 16, 16, 16, 16 and 14 O atoms before, between and after them. The learned potential PET-MAD annealed its faces from 2200 K, with springs that kept the electrode whole and the layers from mixing. r²SCAN took the lowest of 3 such stacks, tried 14 local disturbances on it (none of the last round lowered it by over 0.06 eV), and relaxed its atoms and period. It is one model, and a real interface has many structures.", "method": "Plane-wave PAW DFT, with waves that fade out about a cutoff of 510 eV and end at 561, a shifted 2×2×1 k-mesh and 0.2 eV of Gaussian smearing, extrapolated to none. The meta-GGA r²SCAN and the screened hybrid HSE06 each relaxed all the atoms, and the meta-GGA LAK is a single point on r²SCAN's structures. Each functional's last run had a search for lower electronic states, and a free spin unless a note says otherwise. A hybrid gives the oxide the widest gap of these, and is the least suited to the metal. The learned potential PET-MAD relaxed 42 starts at this site. r²SCAN relaxed 3 of the resulting forms, and then the lowest with its ions moved as for a higher and a lower charge. HSE06 began from r²SCAN's lowest, from any near rival of another charge, and with those moves if a level lay near the Fermi level. Before r²SCAN's lowest form was chosen, another learned potential relaxed 64 distortions of the best so far, and r²SCAN relaxed 2 of the new forms that it gave. The lattice is the clean stack's. Every formation energy includes r²SCAN's step to a 4×4×1 mesh, which is −0.02 eV. The oxide's band edges are its bulk's in the same functional, lined up by the potential at its inner atoms. The cell is neutral, so any charge on the defect comes from the electrodes, whose Fermi level sets it. Every value is for this cell's 9.4 × 10¹³ defects per cm², with no correction to a lone defect. Inside the oxide that density favours smaller charges, lowers a positive defect's levels and raises a negative one's. No value has vibrations or temperature.", "known_errors": "Against 10 measured barriers for electrons, in stacks with stoichiometric interfaces, HSE06 was 1.34 eV off on average (42% of their size), mostly too low. That failed our check, as it did no better between like cases than predicting no change. Against 8 measured barriers for electrons, in stacks with oxidised interfaces, HSE06 was 0.80 eV off on average (25% of their size), mostly too low. That failed our check, as it did no better between like cases than predicting no change. A defect's shift of the barrier had the measured sign in 9 of 9 cases in HSE06, as a median over sites, though 7 of those medians were under 0.1 eV. No formation energy or size of a shift was checked. Where this model's barriers differ from a real gate's, a defect inside the oxide can take another charge there, and its energy differs by about its charge times that. In r²SCAN, doubling the cell's area (at one k-point) lowered the formation energies of charged defects inside the oxide by 0.07 to 0.21 eV in HfO₂ (four cases, averaging 3.5% of their mean size) and by 0.4 to 0.5 eV in SiO₂ (three, 23%). It moved two in amorphous Al₂O₃ by −0.1 and +0.7 eV, the second of which had rebuilt the small cell's glass, and two at an interface by up to 0.06 eV. A harder search, from other random starts, agreed within 0.02 eV in 22 of 23 sampled cases, and lowered one O vacancy in a glass by 1.4 eV (23%). Both used only PET-MAD. Further starts from another learned potential lowered 5 of 50 cases by over 0.1 eV, by a median of 0.4 eV (19%) and up to 4.8, and the method says whether this case had those. No search annealed, so a lower form can still be missed, above all in a glass.", "notes": ["In HSE06 and r²SCAN the bonding also changed over 5 Å from the defect (Mo71–O77), which is particular to this model, and the bands' shifts include that dipole.", "By a continuum model that is good to about a factor of two, with a charge of −2 its periodic copies raise the formation energy by roughly 0.3 eV, against a lone defect's between the same electrodes.", "Only places within 3 to 4 Å of one void were tried."], "conventions": "A formation energy exchanges atoms with O₂ molecules. Edges and peaks count from the Fermi level, and the near atoms' places from the defect, with z rising through the oxide from interface 1 to 2. The barrier runs from the Fermi level to the oxide's conduction edge, and HSE06's is for its own relaxed stack. The bands' shift fades towards a far electrode because the two are shorted. A peak is one in the density of Kohn–Sham states on the oxide's atoms near the defect, between −5 and +2.8 eV, and isn't a charge transition level. An orbital of both spins that lay wholly on those atoms would count as two states. The defect's charge state counts from the clean site, and is inferred from the count of electrons, the spin and the electrode's gain of Bader electrons, where those agree. Other charge states are given if they were found within 0.7 eV in r²SCAN, or 0.35 in HSE06. The electrode's gain is a tenth to four fifths of the charge, since the oxide's polarisation offsets part of it, and its outer layer can take part.", "formation_energy_eV": {"HSE06": -1.32, "LAK": -1.56, "r²SCAN": -1.64}, "inferred_charge_state": {"HSE06": "−2", "LAK": "−2", "r²SCAN": "−2"}, "electron_barrier_of_the_clean_interface_eV": {"HSE06": 1.67, "LAK": 1.47, "r²SCAN": 1.32}, "agreement_of_the_functionals": {"formation_energy": "the same sign in all, with a spread of 0.32 eV, or 21% of its mean size"}, "relaxed_structure": {"HSE06": {"bonds_angstrom": {"O256": {"Hf163": 2.03, "Hf139": 2.09, "Hf158": 2.1}}, "new_bonds_between_host_atoms_angstrom": {"Mo71–O77": 2.24, "Hf111–O131": 2.52, "Hf115–O155": 2.11, "Hf134–O155": 2.17}, "broken_bonds_angstrom": {"O155–Hf158": 3.66, "O155–Hf163": 3.28}, "largest_move_of_a_host_atom_angstrom": {"within 5 Å": 2.29, "beyond": 0.47}, "near_atoms_angstrom": {"O256": [0.0, 0.0, 0.0], "Hf163": [-0.07, 1.83, 0.88], "Hf139": [0.69, -0.65, -1.86], "Hf158": [-1.81, -0.96, 0.49], "O145": [-0.64, -2.32, -0.69], "O155": [-0.45, 1.02, -2.27], "O166": [-1.84, 0.81, 1.55], "O143": [2.46, 0.17, -1.09], "O179": [0.8, 0.83, 2.46], "O175": [-0.47, -1.84, 2.04], "O142": [-2.71, 0.04, -1.02], "O151": [1.25, 2.69, -0.57], "O149": [2.05, -2.31, -0.59], "O147": [-1.42, 2.76, -0.61], "Hf161": [0.76, -3.18, 0.82], "O171": [2.17, -1.79, 1.93], "Hf159": [3.4, -0.93, 0.4]}}, "r²SCAN": {"bonds_angstrom": {"O256": {"Hf163": 2.03, "Hf139": 2.09, "Hf158": 2.11}}, "new_bonds_between_host_atoms_angstrom": {"Mo71–O77": 2.39, "Hf111–O131": 2.49, "Hf115–O155": 2.11, "Hf134–O155": 2.19}, "broken_bonds_angstrom": {"O155–Hf158": 3.66, "O155–Hf163": 3.26}, "largest_move_of_a_host_atom_angstrom": {"within 5 Å": 2.29, "beyond": 0.42}}}, "other_minima_without_the_electronic_search": {"HSE06": [{"eV_higher": 0.19, "bonded_to": "four Hf"}], "r²SCAN": [{"eV_higher": 0.06, "bonded_to": "three Hf"}, {"eV_higher": 0.14, "bonded_to": "four Hf"}, {"eV_higher": 0.22, "bonded_to": "three Hf"}, {"eV_higher": 3.31, "bonded_to": "three Hf and one O"}]}, "electrons": {"HSE06": {"oxide_edges_nearest_the_defect_in_the_clean_stack_eV": {"valence": -4.07, "conduction": 1.62}, "those_edges_as_the_layer_of_defects_shifts_them_eV": {"valence": -3.58, "conduction": 2.1}, "peaks_that_it_adds_in_that_gap": [{"eV": -3.3, "state": "filled", "states_on_the_near_atoms": 1.7, "mostly_on": ["O155", "O256"]}], "bader_electrons_gained_by_the_electrode": -0.83, "bader_charges": {"O256": -1.35, "Hf163": 2.77, "Hf139": 2.77, "Hf158": 2.76}, "their_changes_from_the_clean_stack": {"Hf163": 0.0, "Hf139": -0.01, "Hf158": -0.01}, "spin_on_the_near_atoms_muB": 0.0, "shift_of_the_oxide's_bands_eV_by_distance_from_that_interface": {"4 Å": 0.34, "7 Å": 0.52, "11 Å": 0.47, "15 Å": 0.31, "17 Å": 0.15}}, "LAK": {"oxide_edges_nearest_the_defect_in_the_clean_stack_eV": {"valence": -3.39, "conduction": 1.42}, "those_edges_as_the_layer_of_defects_shifts_them_eV": {"valence": -2.88, "conduction": 1.92}, "peaks_that_it_adds_in_that_gap": [{"eV": -2.57, "state": "filled", "states_on_the_near_atoms": 1.7, "mostly_on": ["O155", "O256"]}], "bader_electrons_gained_by_the_electrode": -0.83, "bader_charges": {"O256": -1.35, "Hf163": 2.78, "Hf139": 2.77, "Hf158": 2.77}, "their_changes_from_the_clean_stack": {"Hf163": 0.0, "Hf139": -0.01, "Hf158": -0.01}, "spin_on_the_near_atoms_muB": 0.0, "shift_of_the_oxide's_bands_eV_by_distance_from_that_interface": {"4 Å": 0.34, "7 Å": 0.54, "11 Å": 0.5, "15 Å": 0.32, "17 Å": 0.16}}, "r²SCAN": {"oxide_edges_nearest_the_defect_in_the_clean_stack_eV": {"valence": -3.32, "conduction": 1.27}, "those_edges_as_the_layer_of_defects_shifts_them_eV": {"valence": -2.83, "conduction": 1.75}, "peaks_that_it_adds_in_that_gap": [{"eV": -2.52, "state": "filled", "states_on_the_near_atoms": 1.7, "mostly_on": ["O155", "O256"]}], "bader_electrons_gained_by_the_electrode": -0.78, "bader_charges": {"O256": -1.32, "Hf163": 2.73, "Hf139": 2.72, "Hf158": 2.72}, "their_changes_from_the_clean_stack": {"Hf163": 0.0, "Hf139": -0.01, "Hf158": -0.01}, "spin_on_the_near_atoms_muB": 0.0, "shift_of_the_oxide's_bands_eV_by_distance_from_that_interface": {"4 Å": 0.33, "7 Å": 0.51, "11 Å": 0.48, "15 Å": 0.31, "17 Å": 0.15}}}, "run_times": ["search of the defect's forms with the learned potential PET-MAD (256 atoms): 684 s on 16 vCPUs (AMD EPYC).", "relaxation with r²SCAN, 2 runs (255 atoms): 154 to 1,695 s each on 16 vCPUs (AMD EPYC, Intel Xeon).", "single point with r²SCAN, 5 runs (255 to 256 atoms): 282 to 2,327 s each on 32 vCPUs (AMD EPYC, Intel Xeon).", "relaxation with r²SCAN, 7 runs (256 atoms): 399 to 1,226 s each on 32 vCPUs (AMD EPYC, Intel Xeon).", "relaxations with a learned potential, and not DFT (256 atoms): 16 s on one shared H100.", "single point with HSE06 (255 atoms): 253 s on one H100.", "relaxation with HSE06, 4 runs (255 to 256 atoms): 40 to 95 s each on one H200.", "single point with HSE06, 3 runs (255 to 256 atoms): 215 to 265 s each on one H200.", "single point with LAK, 3 runs (255 to 256 atoms): 1,455 to 2,414 s each on 32 vCPUs (AMD EPYC)."]}